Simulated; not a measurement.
{"formula": "Al2S2BrCl", "space_group": "Cm", "property": "band gap", "method": {"name": "HSE06, without phonons or spin–orbit coupling, but for the values that name the coupling", "program": "dft", "known_error": "In our tests on crystals other than halides to which it gave 4 to 6 eV, HSE06 missed 14 measured band gaps by 0.4 eV on average, nearly always too narrow, and 28 edges of absorption by as much, either way."}, "notes": ["HSE06's band edges were sought on its k-mesh, at points where the ground state's bands lie at or near their edges, and where its own levels pointed to a narrower gap. So a place that symmetry doesn't fix is usually taken from those bands, and is only rough.", "Coordinates of k are in the reciprocal axes of the conventional cell."], "values": {"band_gap_eV": 4.41, "gap_type": "indirect, but nearly direct", "valence_top_at": "Γ", "conduction_bottom_at": "near k = (0.59, 0, 0.04)", "least_direct_gap_eV": 4.42, "least_direct_gap_at": "near k = (0.59, 0, 0.04)", "band_gap_with_spin_orbit_eV": 4.36}, "structure": {"cell": {"a": 13.856, "b": 3.674, "c": 6.594, "beta": 117.18}, "sites": [["Al", "2a", 0, 0, 0], ["Al", "2a", 0.3475, 0, 0.0877], ["S", "2a", 0.5355, 0, 0.23], ["S", "2a", 0.8131, 0, 0.8576], ["Br", "2a", 0.0597, 0, 0.7348], ["Cl", "2a", 0.2898, 0, 0.3319]], "relaxed_in": "r²SCAN+rVV10", "starting_structure": "a calculated one from the Open Quantum Materials Database"}, "ground_state": {"method": "r²SCAN+rVV10", "program": "dft", "energy_above_hull_meV_per_atom": 20, "band_gap_eV": 3.81, "magnetic_order": "none"}, "notes_on_the_results": {"notes": ["The gap with spin–orbit coupling is HSE06's, less the 0.05 eV that the coupling takes from the gap in r²SCAN on this structure."]}, "run_times": {"this_property": ["HSE06 single point with band energies (6 atoms, 45 k-points, bands at 5 k-points): 7 s on 16 vCPUs (Intel Xeon).", "r²SCAN single point, 2 runs (6 atoms): 10 s (60 k-points) and 17 s (240 k-points) on 4 vCPUs (Intel Xeon).", "r²SCAN single point with band energies, 3 runs (6 atoms, 60 k-points): from 8 s (bands at 11 k-points) to 17 s (bands at 112 k-points) on 4 vCPUs (Intel Xeon), summing to 34 s.", "r²SCAN+SOC single point with band energies (6 atoms, 60 k-points, with a search for the band edges over many further k-points): 17 s on 16 vCPUs (Intel Xeon).", "Together these used 10 vCPU-minutes.", "Of these, the runs added for a study of the band edges with spin–orbit coupling (methods run: r²SCAN, r²SCAN+SOC) used 8.6 vCPU-minutes.", "A calculation may also rest on runs that weren't added for it."]}}